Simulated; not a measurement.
{"formula": "BaZnAsF", "space_group": "P4/nmm", "property": "point defect", "of": {"defect": "As vacancy"}, "method": {"name": "r²SCAN supercell at one k-point, searched from several starting structures in PBEsol, corrected for its size, and set against HSE06's band edges", "program": "VASP 6.6.1, with our DFT code for the band edges and the permittivity, and pydefect 0.10.1 for the correction", "known_error": "Seven anion vacancies' levels were 0.6 eV from measured ones on average; formation energies were 0.5 eV off for Schottky and Frenkel pairs, nearly all in halides, and a like calculation of neutral oxygen vacancies was 0.8 eV off."}, "notes": ["Charges from +3 to −1 were calculated, in a supercell of 48 atoms whose images lie 9.5 Å apart. There, at one mean-value k-point, away from Γ, VASP relaxed 13 defect structures with PBEsol, and then, with r²SCAN, the best at each charge that the defect held. A relaxation stops, often at its first step in the second functional, once it is predicted to gain under 4 meV more in the first or 8 meV in the second, and that gain is counted. One that runs out of steps may have up to 50 meV left. The size correction (after Kumagai and Oba) uses a static permittivity of 13.5 to 17.8 by axis.", "F₂ is taken as no richer than at 1000 K and 1 bar, and all else is at 0 K."], "caution": "Some of these results are doubtful; see the notes after them.", "values": {"host_band_gap_eV": 1.01, "stable_charges": [1, 0], "transition_levels": [{"charges": "+1/0", "above_valence_band_eV": 0.97, "below_conduction_band_eV": 0.03}], "formation_energy_with_fermi_level_at_valence_band_top_eV": {"+3": 0.9, "+2": 1.12, "+1": 0.85, "0": 1.82, "-1": 2.98}, "formation_energy_with_fermi_level_in_mid_gap_eV": 1.35, "growth_for_these_energies": {"favours_the_defect": "most", "chemical_potentials_from_elements_at_0_K_eV": {"As": -1.32}, "in_equilibrium_with": ["solid BaF₂ from the Materials Project", "solid BaZn₁₃ from the Materials Project", "solid Ba₂ZnAs₂ from the Materials Project"]}, "opposite_growth": {"chemical_potentials_from_elements_at_0_K_eV": {"As": -0.03}, "in_equilibrium_with": ["solid BaF₂ from the Materials Project", "solid Ba₃As₁₄ from the Materials Project", "solid ZnAs₂ from the Materials Project"], "adds_to_formation_energy_eV": 1.29}, "unpaired_electrons": {"+1": 0, "0": 1}}, "structure": {"origin_choice": 2, "cell": {"a": 4.234, "c": 9.566}, "sites": [["Ba", "2c", 0.25, 0.25, 0.3366], ["Zn", "2a", 0.75, 0.25, 0], ["As", "2c", 0.25, 0.25, 0.8455], ["F", "2b", 0.75, 0.25, 0.5]], "relaxed_in": "r²SCAN", "starting_structure": "a calculated one from the Materials Project"}, "ground_state": {"method": "r²SCAN", "program": "our DFT code", "energy_above_hull_meV_per_atom": 0, "magnetic_order": "none"}, "notes_on_the_results": {"notes": ["Aligned by the mean electrostatic potential, HSE06's valence-band top lies 0.23 eV below r²SCAN's, and its conduction-band bottom 0.19 eV above r²SCAN's, whose gap is 0.59 eV with the supercell's settings. Unless it is said below, a deep level stays put while those edges move, so its depth changes by that edge's shift.", "No negative state was found to be stable in the gap (though the crossing (0/−1) lies only 0.15 eV inside the conduction band).", "At a charge of +1, its 4 nearest Zn (at first 2.58 Å away) move about 0.1 Å inwards. At a charge of 0, with one unpaired electron and 53% of the atoms' spin on three Zn, its 4 nearest Zn (at first 2.58 Å away) move about 0.25 Å inwards.", "At a charge of +3 it or the atoms near it can rearrange, but the best such structure that was found misses being stable by 0.04 eV where it comes nearest: its 4 nearest Zn (at first 2.58 Å away) move about 0.4 Å outwards.", "At a charge of +2, where it isn't stable, the last carriers may be the band's own, which only so small a cell holds near the defect.", "The remaining notes are on the crystal's structure and ground state.", "At its size, the gap in r²SCAN is typically 20 to 40% too narrow, by our tests, and can be under half the real one."]}, "run_times": {"this_property": ["Our DFT code, r²SCAN single point (8 atoms, 64 k-points): 8 s on 4 vCPUs (AMD EPYC).", "Our DFT code, HSE06 single point (8 atoms, 147 k-points): 38 s on 16 vCPUs (AMD EPYC).", "Our DFT code, r²SCAN single point with band energies (8 atoms, 147 k-points, bands at 4 k-points): 7 s on 4 vCPUs (AMD EPYC).", "Our DFT code, r²SCAN DFPT Γ-point phonons, permittivity and Born charges with their ground state (8 atoms, 256 k-points, further k-points of its own for the field's response): 78 s on 16 vCPUs (AMD EPYC).", "pydefect, finite-size charge corrections, 14 runs: 3 s each on 4 vCPUs (AMD EPYC), summing to 42 s.", "Its runs, timed or not, include those on the perfect crystal, and any on an element, but not those behind its hull of competing phases."]}}